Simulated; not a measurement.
{"formula": "NdOBr", "space_group": "P4/nmm", "property": "band gap", "method": {"name": "HSE06, without phonons or spin–orbit coupling", "program": "our DFT code"}, "notes": ["Real 4f levels can lie within the gap, and absorb light below it.", "The remaining notes are on the crystal's structure and ground state.", "Nd is calculated as trivalent, with its 4f electrons held in the core, so their moment and levels are left out. Its PAW file is pslibrary's, regenerated with an added f projector that was set by agreement with VASP."], "caution": "The crystal's structure or ground state is in some doubt; see the notes after the results.", "values": {"band_gap_eV": 5.65, "gap_type": "direct", "valence_top_at": "Γ", "conduction_bottom_at": "Γ", "least_direct_gap_eV": 5.65}, "structure": {"origin_choice": 2, "cell": {"a": 4.013, "c": 8.189}, "sites": [["Nd", "2c", 0.25, 0.25, 0.1462], ["O", "2a", 0.75, 0.25, 0], ["Br", "2c", 0.25, 0.25, 0.6584]], "relaxed_in": "r²SCAN", "starting_structure": "a measured one from the Crystallography Open Database"}, "ground_state": {"method": "r²SCAN", "program": "our DFT code", "energy_above_hull_meV_per_atom": 0, "band_gap_eV": 4.96, "magnetic_order_without_4f_moments": "none"}, "notes_on_the_results": {"notes": ["The remaining notes are on the crystal's structure and ground state.", "Its volume ends 7% larger and its cell's c ends 7% longer than in the measured structure from which it began, which is beyond the usual error."], "on_the_method": {"known_error": "In our tests on crystals other than halides to which it gave 4 to 6 eV, HSE06 missed 14 measured band gaps by 0.4 eV on average, nearly always too narrow, and 28 edges of absorption by as much, either way."}}, "run_times": {"this_property": ["Our DFT code, HSE06 single point with band energies (6 atoms, 75 k-points, bands at 3 k-points): 26 s on 16 vCPUs (AMD EPYC)."]}}